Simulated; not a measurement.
{"formula": "InBr3", "space_group": "C2/m", "property": "relaxed structure and ground state", "method": {"name": "r²SCANh", "program": "dft", "in_general": "The crystal is relaxed with density functional theory in a plane-wave PAW code, using r²SCANh, a hybrid of r²SCAN with a tenth of exact exchange, with spin. DFT starts from a learned potential's guess (PET-MAD or PET-OMat) where that lies near the starting structure, and from the starting structure too where the guess goes far. A few collinear magnetic orders are tried wherever a moment survives, and the relaxation keeps the starting symmetry unless such an order lowers it. All this is at 0 K, for perfectly ordered crystals, without zero-point energy, spin–orbit coupling, a Hubbard U or long-range dispersion forces. Here r²SCAN relaxes each crystal first and searches its magnetic orders. r²SCANh then relaxes it again on a coarser k-mesh, and its energy is corrected to the usual mesh by the change that r²SCAN shows between the two. That leaves an error of about 2 meV per atom in an insulator, and up to 20 in a metal. Where both functionals give a crystal no moments and a gap of over 0.15 eV, and r²SCAN shows that the coarser mesh displaces its structure, that is corrected in the same way."}, "structure": {"cell": {"a": 6.804, "b": 11.772, "c": 6.939, "beta": 107.87}, "sites": [["In", "4g", 0, 0.1666, 0], ["Br", "4i", 0.2191, 0, 0.2355], ["Br", "8j", 0.2502, 0.1764, 0.7663]], "relaxed_in": "r²SCANh", "starting_structure": "a measured one from the Crystallography Open Database", "before_relaxation": {"space_group": "C2/m", "cell": {"a": 6.646, "b": 11.641, "c": 6.633, "beta": 108.99}, "sites": [["In", "4g", 0, 0.1666, 0], ["Br", "4i", 0.2309, 0, 0.2462], ["Br", "8j", 0.2466, 0.1746, 0.7579]]}}, "values": {"volume_Å3_per_atom": 33.06, "density_g_per_cm3": 4.45, "formation_energy_eV_per_atom": -1.055, "band_gap_eV": 3.86, "least_direct_gap_eV": 4.0, "magnetic_order": "none"}, "measured": ["Measured at an unlisted temperature: a = 6.646 Å, b = 11.641 Å, c = 6.633 Å and β = 108.99° (Staffel and Meyer, Zeitschrift für anorganische und allgemeine Chemie 563, 27, 1988; COD 1539511). The relaxed volume is 9.0% larger. In the measured cell, the relaxed fractional coordinates put every atom within 0.09 Å of its measured place."], "notes_on_the_results": {"notes": ["Relaxed InBr₃: space group C2/m, 8 atoms in the primitive cell, 33.06 Å³ per atom, 4.45 g/cm³", "Neighbours: In has 6 Br at 2.69 Å [InBr₆ octahedron, angles 86 to 94°]. Br1 has 2 In at 2.69 Å (94° apart). Br2 has 2 In at 2.69 Å (94° apart). The shortest In–In distance is 3.92 Å.", "The strongest bonds, judged by their lengths, form layers, and the shortest contact between those is Br–Br at 4.08 Å.", "Formation energy: −1.055 eV per atom, from tetragonal In (space group I4/mmm) and solid Br₂ (space group Cmce).", "Magnetism: no moments.", "r²SCAN had relaxed the crystal to 33.11 Å³ per atom.", "Band gap (r²SCANh): 3.86 eV, indirect, from the zone-boundary point k = (0, 1, 0) to Γ. The least direct gap is 4.00 eV, at Γ. On this structure r²SCAN's gap is 3.19 eV, and its least direct gap is 3.34 eV. Here k is in the reciprocal axes of the conventional cell."]}, "run_times": {"this_calculation": ["r²SCAN single point, 3 runs (8 atoms): from 5 s (18 k-points) to 15 s (32 k-points, spin-polarised) on 4 vCPUs (AMD EPYC), summing to 32 s.", "r²SCAN relaxation (8 atoms, 32 k-points, 6 steps): 19 s on 4 vCPUs (AMD EPYC).", "r²SCAN relaxation (8 atoms, 160 k-points, 2 steps): 6 s on 16 vCPUs (Intel Xeon).", "r²SCANh relaxation (8 atoms, 18 k-points, 5 steps): 13 s on 16 vCPUs (AMD EPYC).", "r²SCAN single point with band energies, 2 runs (8 atoms, 32 k-points): 16 s (bands at 10 k-points) and 20 s (bands at 64 k-points) on 4 vCPUs (AMD EPYC).", "r²SCANh single point with band energies (8 atoms, 3×3×3 k-mesh, bands at 5 k-points): 12 s on 16 vCPUs (Intel Xeon).", "Together these used 14 vCPU-minutes."]}}